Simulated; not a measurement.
{"material": "Pd₅B₂ on AlGaN₂(000-1)", "family": "contacts to nitride semiconductors", "design": {"semiconductor": "AlGaN2", "face": "(000-1)", "contact": "Pd5B2"}, "name": "Pd₅B₂ on AlGaN₂(000-1)", "semiconductor": "AlGaN2", "semiconductor_face": "(000-1)", "contact": "Pd5B2", "contact_structure": "relaxed from COD 1525620", "contact_space_group": "C2/c", "spin": "none, so any magnetic order is left out", "terminating_element": null, "segregated_element": null, "method": "Periodic cells of alternating semiconductor and contact, each with two interfaces and its own orientation of the contact, which takes the strain. The learned potential PET-MAD chose each cell's endings and arrangement. Our DFT code then relaxed all but the semiconductor's middle in r²SCAN (PAW, 480 eV). A barrier joins r²SCAN's Fermi level to the bulk's HSE06 band edges through the electrostatic potential in that middle, with spin–orbit coupling in the valence edge. It is the named face's, and the interface energy is the mean of that face's and the opposite one's. The interface energy is against the bulk semiconductor and the strained contact, whose strain energy is the learned potential's, at the chemical potentials given, which are in the middle of any range that is left free, and against the pure element for any added atoms. That with no reservoir has each cell at the potentials that favour it least, of those that the two crystals allow with the difference between the two mixed elements held as given. A relaxation has settled once its forces are under 0.12 eV/Å and the next step promises under 0.03 eV, or once they are under 0.35 eV/Å and two steps have gained under 0.03 eV.", "check_against_measurements": {"summary": "This method failed its comparison with measurements on such contacts. Against published electron barriers of 13 contacts on GaN and AlN, it was 1.16 eV off (root mean square), though studies of n-type and p-type layers differ by more than that among themselves. Within one study, the difference between two contacts was 1.00 eV off, which is worse than the 0.42 eV of predicting none. AlGaN₂, BN, most compounds and interface energies are unchecked. That comparison came before the search was made to favour stoichiometric faces, and a rerun of most of its cases was still worse than predicting none. The calculated gaps of GaN and AlN are 3.15 and 5.61 eV, against a measured 3.43 (Liu et al., MRS Proceedings) and 6.02 (Physical Review B 82, 075208, 2010). So these values are this method's, and aren't known to be a real contact's.", "properties": {}}, "notes": ["across this face the ordered alloy is a stack of pure planes, and each face is tried with only three of its four endings, so which parent compound's layer the contact meets, and a surplus of up to a plane, needn't be a preference", "on this polar face the barrier is rough, as the potential's slope in the semiconductor's middle is followed in a straight line to the face", "every interface is clean and at 0 K; the search lets the outer 3 to 4 Å of each crystal mix, which for a reactive metal can take up most or all of the contact, as that may be only 11 Å thick", "the search is short and can miss the lowest arrangement, and the barriers have no image lowering or band bending", "the k-mesh is shifted to leave out the zone's centre, so states at a band's very edge aren't sampled; a negative barrier means that the Fermi level lies in the band, and its size is rough", "VASP supplied the band edges' small steps from the k-mesh to the true extrema, and the spin–orbit shift", "the two mixed elements' chemical potentials differ as the energies of formation of AlN and GaN do, or as nearly as the contact allows", "in choosing the cells, any more or less N than a stoichiometric face has was priced at whichever end of the semiconductor's range of chemical potentials favours it least", "AlGaN₂ is an ordered crystal, which stands for the alloy with equal parts", "the search could add or remove outer atoms, so the element that meets the contact needn't be the one that usually ends this face"], "electron_barrier_eV": 2.35, "hole_barrier_eV": 1.83, "hse06_band_gap_eV": 4.18, "interface_energy_J_per_m2": 1.77, "interface_energy_with_no_reservoir_J_per_m2": 1.83, "values_are": "means over the cells", "cells_without_a_result": 0, "barrier_standard_error_eV": 0.14, "barrier_standard_error_is": "from the 0.27 eV by which such a contact's cells usually scatter", "chemical_potentials_against_the_elements_eV": {"Al": -2.6, "Ga": -0.65, "N": -0.65, "Pd": -0.19, "B": -0.47}, "cells": [{"contact_face": "(100)", "contact_strains_percent": [-0.7, -5.0], "area_angstrom2": 51.4, "formula": "Al30B19Ga24N54Pd52", "electron_barrier_eV": 2.15, "hole_barrier_eV": 2.04, "interface_energy_J_per_m2": 1.59, "rough_electron_barrier_at_the_opposite_face_eV": 1.9, "k_mesh": [6, 4, 1], "largest_force_eV_per_angstrom": 0.085, "relaxation_settled": true, "thickest_mixed_layer_angstrom": 0.0, "contact_atoms": 71, "contact_atoms_over_3.6_angstrom_from_the_semiconductors": 53, "structure_from_the_learned_potential": {"lattice_angstrom": [[4.718, 2.724, 0.0], [-4.718, 8.172, 0.0], [4.347, -2.448, 40.628]], "species": ["Pd", "Pd", "Pd", "Pd", "B", "B", "B", "B", "Pd", "Pd", "Pd", "Pd", "Pd", "Pd", "Pd", "Pd", "Al", "Al", "Al", "Al", "Al", "Al", "N", "N", "N", "N", "N", "N", "Ga", "Ga", "Ga", "Ga", "Ga", "Ga", "N", "N", "N", "N", "N", "N", "Al", "Al", "Al", "Al", "Al", "Al", "N", "N", "N", "N", "N", "N", "Ga", "Ga", "Ga", "Ga", "Ga", "Ga", "N", "N", "N", "N", "N", "N", "Al", "Al", "Al", "Al", "Al", "Al", "N", "N", "N", "N", "N", "N", "Ga", "Ga", "Ga", "Ga", "Ga", "Ga", "N", "N", "N", "N", "N", "N", "Al", "Al", "Al", "Al", "Al", "Al", "N", "N", "N", "N", "N", "N", "Ga", "Ga", "Ga", "Ga", "Ga", "Ga", "N", "N", "N", "N", "N", "N", "Al", "Al", "Al", "Al", "Al", "Al", "N", "N", "N", "N", "N", "N", "B", "B", "B", "Pd", "Pd", "Pd", "Pd", "Pd", "Pd", "Pd", "Pd", "Pd", "Pd", "Pd", "Pd", "B", "B", "B", "B", "Pd", "Pd", "Pd", "Pd", "Pd", "Pd", "Pd", "Pd", "Pd", "Pd", "Pd", "Pd", "B", "B", "B", "B", "Pd", "Pd", "Pd", "Pd", "Pd", "Pd", "Pd", "Pd", "B", "B", "B", "B", "Pd", "Pd", "Pd", "Pd", "Pd", "Pd", "Pd", "Pd"], "cartesian_positions_angstrom": [[2.399, 1.476, -15.185], [-2.234, 4.055, -15.18], [0.024, 5.587, -15.138], [-4.579, 8.111, -15.146], [-1.834, 5.869, -14.249], [0.559, 1.768, -14.271], [-0.548, 9.085, -14.251], [1.819, 5.039, -14.266], [3.55, 4.747, -13.151], [1.175, 3.411, -13.152], [1.219, 8.888, -13.093], [-1.122, 7.497, -13.092], [3.539, 2.096, -12.602], [-1.125, 4.732, -12.599], [1.243, 0.708, -12.554], [1.247, 6.156, -12.547], [-1.591, 2.738, -10.554], [1.579, 2.696, -10.553], [-1.551, 8.204, -10.529], [-3.105, 5.447, -10.527], [0.002, 10.884, -10.434], [-0.008, 5.45, -10.431], [3.131, 3.642, -9.945], [0.005, 3.609, -9.944], [1.575, 6.366, -9.888], [-1.57, 6.388, -9.909], [0.032, 9.062, -9.91], [-3.132, 9.073, -9.888], [3.136, 3.634, -7.94], [-0.001, 3.619, -7.939], [-1.577, 6.365, -7.923], [0.006, 9.069, -7.923], [1.576, 6.359, -7.903], [1.578, 0.907, -7.903], [-0.005, 5.44, -7.293], [4.711, 2.722, -7.293], [-1.57, 2.719, -7.284], [1.572, 2.727, -7.284], [-1.568, 8.173, -7.272], [-3.141, 5.45, -7.272], [1.575, 8.173, -5.37], [-1.57, 8.172, -5.37], [3.148, 5.445, -5.376], [-0.001, 5.444, -5.381], [-0.002, -0.001, -5.381], [1.573, 2.726, -5.376], [0.001, 9.081, -4.813], [-3.147, 9.079, -4.819], [1.572, 6.352, -4.819], [-1.57, 6.354, -4.814], [3.145, 3.63, -4.815], [-0.0, 3.63, -4.816], [0.0, 9.08, -2.846], [-3.145, 9.08, -2.846], [1.573, 6.356, -2.846], [-1.573, 6.356, -2.846], [3.145, 3.632, -2.846], [0.0, 3.632, -2.846], [1.573, 8.172, -2.178], [-1.573, 8.172, -2.178], [3.145, 5.448, -2.178], [0.0, 5.448, -2.178], [0.0, 0.0, -2.178], [1.573, 2.724, -2.178], [1.573, 8.172, -0.286], [-1.573, 8.172, -0.286], [3.145, 5.448, -0.286], [0.0, 5.448, -0.286], [0.0, 0.0, -0.286], [1.573, 2.724, -0.286], [0.0, 9.08, 0.286], [-3.145, 9.08, 0.286], [1.573, 6.356, 0.286], [-1.573, 6.356, 0.286], [3.145, 3.632, 0.286], [0.0, 3.632, 0.286], [0.0, 9.08, 2.252], [-3.145, 9.08, 2.252], [1.573, 6.356, 2.252], [-1.573, 6.356, 2.252], [3.145, 3.632, 2.252], [0.0, 3.632, 2.252], [1.573, 8.172, 2.919], [-1.573, 8.172, 2.919], [3.145, 5.448, 2.919], [0.0, 5.448, 2.919], [0.0, 0.0, 2.919], [1.573, 2.724, 2.919], [1.573, 8.176, 4.812], [-1.576, 8.175, 4.811], [3.148, 5.447, 4.807], [0.0, 5.451, 4.808], [0.003, 0.0, 4.811], [1.578, 2.718, 4.81], [-0.007, 9.084, 5.393], [-3.149, 9.078, 5.417], [1.577, 6.356, 5.378], [-1.574, 6.363, 5.385], [3.148, 3.628, 5.395], [0.007, 3.627, 5.375], [0.015, 3.63, 7.321], [-0.016, 9.083, 7.35], [3.153, 3.622, 7.348], [1.574, 6.363, 7.332], [-1.574, 6.371, 7.344], [-3.147, 9.073, 7.391], [-0.001, 5.437, 7.967], [-1.556, 2.721, 7.991], [1.561, 8.188, 7.981], [1.578, 2.735, 8.044], [-1.569, 8.178, 8.065], [-0.014, 10.883, 8.076], [-1.605, 2.771, 9.854], [-0.002, 5.501, 9.848], [-3.091, 5.42, 9.863], [1.584, 2.694, 9.928], [-1.608, 8.13, 9.982], [-4.674, 8.178, 9.97], [1.566, 6.351, 10.32], [-1.569, 6.324, 10.405], [1.578, 0.92, 10.47], [0.006, 3.639, 10.456], [3.142, 3.697, 10.512], [0.024, 9.037, 10.578], [-0.094, 3.79, 11.874], [3.252, 3.832, 11.958], [0.258, 8.743, 11.977], [1.184, 6.829, 12.368], [-1.218, 5.523, 12.417], [0.725, 1.082, 12.513], [-1.348, 10.062, 12.748], [1.438, 3.784, 13.308], [-1.198, 2.822, 13.393], [-3.471, 6.83, 13.622], [-0.839, 7.707, 13.969], [-0.263, 5.166, 14.92], [4.011, 3.248, 14.955], [1.758, 7.242, 14.951], [1.969, 1.258, 14.983], [-1.419, 4.07, 16.308], [-3.836, 8.171, 16.244], [2.406, 2.85, 16.297], [-0.032, 6.984, 15.97], [0.226, 2.825, 16.43], [-2.159, 6.919, 16.348], [2.17, 4.912, 16.377], [-0.195, 9.03, 16.426], [-0.303, 5.406, 17.687], [2.058, 1.244, 17.754], [4.071, 3.22, 17.745], [1.696, 7.326, 17.713], [1.608, 3.645, 19.074], [-0.761, 7.714, 19.132], [-1.189, 3.037, 19.057], [-3.542, 7.092, 19.1], [1.354, 5.714, 19.192], [-0.992, 9.786, 19.22], [0.481, 1.798, 19.233], [-1.871, 5.827, 19.162], [2.094, 1.266, 20.509], [-0.267, 5.34, 20.481], [4.08, 3.277, 20.503], [1.723, 7.353, 20.493], [0.244, 2.939, 21.718], [-2.114, 7.029, 21.725], [2.244, 4.917, 21.721], [-0.104, 9.002, 21.723], [-0.916, 1.747, 23.117], [-3.268, 5.834, 23.127], [-1.716, 8.594, 23.123], [0.633, 4.51, 23.123], [-3.931, 8.683, 22.974], [-1.569, 4.598, 22.944], [2.779, 2.516, 22.951], [0.412, 6.601, 22.962], [-0.015, 3.046, 24.598], [-2.348, 7.134, 24.602], [-0.133, 8.745, 24.6], [2.214, 4.636, 24.602]]}, "structure_relaxed_in_r2scan": {"lattice_angstrom": [[4.718, 2.724, 0.0], [-4.718, 8.172, 0.0], [4.265, -2.475, 40.615]], "species": ["Pd", "Pd", "Pd", "Pd", "B", "B", "B", "B", "Pd", "Pd", "Pd", "Pd", "Pd", "Pd", "Pd", "Pd", "Al", "Al", "Al", "Al", "Al", "Al", "N", "N", "N", "N", "N", "N", "Ga", "Ga", "Ga", "Ga", "Ga", "Ga", "N", "N", "N", "N", "N", "N", "Al", "Al", "Al", "Al", "Al", "Al", "N", "N", "N", "N", "N", "N", "Ga", "Ga", "Ga", "Ga", "Ga", "Ga", "N", "N", "N", "N", "N", "N", "Al", "Al", "Al", "Al", "Al", "Al", "N", "N", "N", "N", "N", "N", "Ga", "Ga", "Ga", "Ga", "Ga", "Ga", "N", "N", "N", "N", "N", "N", "Al", "Al", "Al", "Al", "Al", "Al", "N", "N", "N", "N", "N", "N", "Ga", "Ga", "Ga", "Ga", "Ga", "Ga", "N", "N", "N", "N", "N", "N", "Al", "Al", "Al", "Al", "Al", "Al", "N", "N", "N", "N", "N", "N", "B", "B", "B", "Pd", "Pd", "Pd", "Pd", "Pd", "Pd", "Pd", "Pd", "Pd", "Pd", "Pd", "Pd", "B", "B", "B", "B", "Pd", "Pd", "Pd", "Pd", "Pd", "Pd", "Pd", "Pd", "Pd", "Pd", "Pd", "Pd", "B", "B", "B", "B", "Pd", "Pd", "Pd", "Pd", "Pd", "Pd", "Pd", "Pd", "B", "B", "B", "B", "Pd", "Pd", "Pd", "Pd", "Pd", "Pd", "Pd", "Pd"], "cartesian_positions_angstrom": [[2.432, 1.509, -15.183], [-2.189, 4.063, -15.17], [0.052, 5.628, -15.124], [-4.524, 8.105, -15.135], [-1.83, 5.902, -14.268], [0.574, 1.786, -14.297], [-0.519, 9.067, -14.275], [1.848, 5.035, -14.289], [3.575, 4.754, -13.15], [1.196, 3.423, -13.155], [1.235, 8.888, -13.078], [-1.111, 7.508, -13.073], [3.556, 2.095, -12.64], [-1.113, 4.742, -12.637], [1.242, 0.731, -12.572], [1.267, 6.142, -12.566], [-1.591, 2.727, -10.578], [1.566, 2.706, -10.58], [-1.542, 8.2, -10.544], [-3.106, 5.463, -10.545], [-0.013, 10.881, -10.456], [-0.022, 5.446, -10.453], [3.122, 3.637, -9.926], [-0.007, 3.609, -9.925], [1.571, 6.369, -9.903], [-1.572, 6.39, -9.885], [0.029, 9.066, -9.887], [-3.136, 9.073, -9.901], [3.13, 3.633, -7.955], [-0.006, 3.619, -7.955], [-1.579, 6.366, -7.932], [0.005, 9.07, -7.933], [1.571, 6.36, -7.932], [1.576, 0.905, -7.932], [-0.004, 5.441, -7.284], [4.71, 2.725, -7.284], [-1.578, 2.72, -7.278], [1.567, 2.722, -7.277], [-1.572, 8.176, -7.261], [-3.142, 5.446, -7.261], [1.572, 8.171, -5.374], [-1.574, 8.173, -5.374], [3.143, 5.446, -5.383], [-0.002, 5.444, -5.386], [-0.004, 0.0, -5.386], [1.57, 2.724, -5.383], [-0.0, 9.082, -4.804], [-3.149, 9.08, -4.806], [1.57, 6.353, -4.806], [-1.572, 6.355, -4.804], [3.142, 3.63, -4.807], [-0.003, 3.63, -4.807], [0.0, 9.08, -2.846], [-3.145, 9.08, -2.846], [1.573, 6.356, -2.846], [-1.573, 6.356, -2.846], [3.145, 3.632, -2.846], [0.0, 3.632, -2.846], [1.573, 8.172, -2.178], [-1.573, 8.172, -2.178], [3.145, 5.448, -2.178], [0.0, 5.448, -2.178], [0.0, 0.0, -2.178], [1.573, 2.724, -2.178], [1.573, 8.172, -0.286], [-1.573, 8.172, -0.286], [3.145, 5.448, -0.286], [0.0, 5.448, -0.286], [0.0, 0.0, -0.286], [1.573, 2.724, -0.286], [0.0, 9.08, 0.286], [-3.145, 9.08, 0.286], [1.573, 6.356, 0.286], [-1.573, 6.356, 0.286], [3.145, 3.632, 0.286], [0.0, 3.632, 0.286], [0.0, 9.08, 2.252], [-3.145, 9.08, 2.252], [1.573, 6.356, 2.252], [-1.573, 6.356, 2.252], [3.145, 3.632, 2.252], [0.0, 3.632, 2.252], [1.573, 8.172, 2.919], [-1.573, 8.172, 2.919], [3.145, 5.448, 2.919], [0.0, 5.448, 2.919], [0.0, 0.0, 2.919], [1.573, 2.724, 2.919], [1.577, 8.176, 4.817], [-1.573, 8.174, 4.817], [3.151, 5.446, 4.812], [0.006, 5.45, 4.815], [0.007, 0.0, 4.817], [1.58, 2.717, 4.816], [-0.002, 9.084, 5.387], [-3.144, 9.078, 5.412], [1.583, 6.357, 5.375], [-1.567, 6.362, 5.38], [3.152, 3.628, 5.391], [0.01, 3.626, 5.371], [0.024, 3.626, 7.325], [-0.007, 9.083, 7.352], [3.162, 3.624, 7.353], [1.585, 6.36, 7.339], [-1.563, 6.369, 7.35], [-3.136, 9.073, 7.397], [0.012, 5.433, 7.956], [-1.545, 2.722, 7.989], [1.571, 8.187, 7.969], [1.59, 2.735, 8.033], [-1.557, 8.175, 8.051], [-0.004, 10.884, 8.066], [-1.596, 2.77, 9.869], [0.011, 5.497, 9.847], [-3.082, 5.422, 9.861], [1.599, 2.691, 9.93], [-1.597, 8.122, 9.982], [-4.666, 8.181, 9.972], [1.573, 6.359, 10.313], [-1.554, 6.315, 10.387], [1.594, 0.918, 10.451], [0.022, 3.636, 10.455], [3.149, 3.695, 10.51], [0.04, 9.04, 10.558], [-0.064, 3.782, 11.885], [3.244, 3.802, 11.968], [0.23, 8.777, 11.981], [1.111, 6.825, 12.365], [-1.245, 5.458, 12.423], [0.698, 1.08, 12.519], [-1.354, 10.047, 12.768], [1.414, 3.737, 13.338], [-1.249, 2.798, 13.33], [-3.482, 6.819, 13.626], [-0.844, 7.693, 13.968], [-0.258, 5.186, 14.914], [4.006, 3.3, 14.943], [1.769, 7.223, 14.934], [1.978, 1.245, 14.998], [-1.417, 4.054, 16.261], [-3.848, 8.184, 16.25], [2.394, 2.878, 16.258], [-0.004, 6.967, 16.011], [0.231, 2.829, 16.426], [-2.17, 6.938, 16.349], [2.166, 4.924, 16.44], [-0.209, 9.04, 16.356], [-0.311, 5.408, 17.673], [2.06, 1.263, 17.749], [4.072, 3.209, 17.736], [1.697, 7.344, 17.694], [1.59, 3.646, 19.087], [-0.768, 7.718, 19.091], [-1.207, 3.038, 19.07], [-3.548, 7.102, 19.1], [1.331, 5.72, 19.164], [-0.994, 9.782, 19.252], [0.467, 1.792, 19.216], [-1.888, 5.838, 19.168], [2.068, 1.256, 20.502], [-0.293, 5.341, 20.468], [4.049, 3.283, 20.497], [1.689, 7.352, 20.475], [0.23, 2.944, 21.695], [-2.133, 7.028, 21.698], [2.225, 4.927, 21.701], [-0.122, 9.009, 21.691], [-0.937, 1.73, 23.062], [-3.288, 5.832, 23.085], [-1.739, 8.598, 23.071], [0.595, 4.526, 23.075], [-3.967, 8.654, 22.967], [-1.609, 4.578, 22.926], [2.726, 2.512, 22.942], [0.362, 6.609, 22.954], [-0.036, 3.034, 24.557], [-2.346, 7.128, 24.573], [-0.154, 8.775, 24.564], [2.182, 4.646, 24.564]]}}, {"contact_face": "(100)", "contact_strains_percent": [-0.7, -5.0], "area_angstrom2": 51.4, "formula": "Al30B16Ga24N54Pd40", "electron_barrier_eV": 2.17, "hole_barrier_eV": 2.01, "interface_energy_J_per_m2": 1.72, "rough_electron_barrier_at_the_opposite_face_eV": 1.72, "k_mesh": [6, 4, 1], "largest_force_eV_per_angstrom": 0.095, "relaxation_settled": true, "thickest_mixed_layer_angstrom": 0.0, "contact_atoms": 56, "contact_atoms_over_3.6_angstrom_from_the_semiconductors": 37, "structure_from_the_learned_potential": {"lattice_angstrom": [[4.718, 2.724, 0.0], [-4.718, 8.172, 0.0], [-0.869, -0.01, 36.811]], "species": ["Pd", "Pd", "Pd", "Pd", "B", "B", "B", "B", "Pd", "Pd", "Pd", "Pd", "Pd", "Pd", "Pd", "Pd", "Al", "Al", "Al", "Al", "Al", "Al", "N", "N", "N", "N", "N", "N", "Ga", "Ga", "Ga", "Ga", "Ga", "Ga", "N", "N", "N", "N", "N", "N", "Al", "Al", "Al", "Al", "Al", "Al", "N", "N", "N", "N", "N", "N", "Ga", "Ga", "Ga", "Ga", "Ga", "Ga", "N", "N", "N", "N", "N", "N", "Al", "Al", "Al", "Al", "Al", "Al", "N", "N", "N", "N", "N", "N", "Ga", "Ga", "Ga", "Ga", "Ga", "Ga", "N", "N", "N", "N", "N", "N", "Al", "Al", "Al", "Al", "Al", "Al", "N", "N", "N", "N", "N", "N", "Ga", "Ga", "Ga", "Ga", "Ga", "Ga", "N", "N", "N", "N", "N", "N", "Al", "Al", "Al", "Al", "Al", "Al", "N", "N", "N", "N", "N", "N", "B", "B", "B", "Pd", "Pd", "Pd", "Pd", "B", "Pd", "Pd", "Pd", "Pd", "Pd", "Pd", "Pd", "Pd", "B", "B", "B", "B", "Pd", "Pd", "Pd", "Pd", "Pd", "Pd", "Pd", "Pd", "Pd", "Pd", "Pd", "Pd", "B", "B", "B", "B", "Pd", "Pd", "Pd", "Pd"], "cartesian_positions_angstrom": [[1.623, 2.793, -15.242], [1.66, 8.181, -15.25], [4.045, 4.07, -15.239], [-0.739, 6.915, -15.25], [-0.096, 8.625, -14.201], [1.133, 1.049, -14.196], [-1.276, 5.194, -14.211], [2.285, 4.469, -14.21], [-1.866, 3.461, -13.186], [0.493, 4.82, -13.184], [-4.152, 7.561, -13.093], [-1.815, 8.962, -13.093], [0.546, 7.477, -12.629], [0.458, 2.177, -12.624], [2.891, 3.488, -12.494], [-1.818, 6.202, -12.495], [-0.018, 5.455, -10.565], [3.145, 5.424, -10.563], [-4.688, 8.194, -10.526], [-1.536, 8.184, -10.525], [1.58, 2.711, -10.421], [-3.152, 5.455, -10.422], [-0.015, 3.638, -9.95], [1.573, 6.334, -9.949], [0.004, 9.109, -9.901], [3.166, 3.625, -9.888], [-3.116, 9.064, -9.901], [-1.567, 6.373, -9.89], [1.571, 6.343, -7.943], [-0.01, 3.634, -7.943], [-0.004, 9.088, -7.917], [-3.138, 9.07, -7.917], [3.154, 3.632, -7.901], [-1.568, 6.361, -7.903], [1.566, 2.724, -7.296], [1.571, 8.164, -7.296], [-1.574, 2.728, -7.287], [0.004, 5.443, -7.288], [-1.568, 8.174, -7.27], [0.006, 0.001, -7.27], [1.573, 8.168, -5.382], [-1.57, 8.173, -5.367], [3.146, 5.45, -5.377], [0.003, 5.445, -5.377], [0.004, 0.0, -5.367], [1.571, 2.724, -5.381], [0.004, 9.078, -4.814], [-3.144, 9.082, -4.814], [1.572, 6.355, -4.817], [-1.573, 6.352, -4.82], [3.144, 3.632, -4.82], [0.0, 3.63, -4.817], [0.0, 9.08, -2.846], [-3.145, 9.08, -2.846], [1.573, 6.356, -2.846], [-1.573, 6.356, -2.846], [3.145, 3.632, -2.846], [0.0, 3.632, -2.846], [1.573, 8.172, -2.178], [-1.573, 8.172, -2.178], [3.145, 5.448, -2.178], [0.0, 5.448, -2.178], [0.0, 0.0, -2.178], [1.573, 2.724, -2.178], [1.573, 8.172, -0.286], [-1.573, 8.172, -0.286], [3.145, 5.448, -0.286], [0.0, 5.448, -0.286], [0.0, 0.0, -0.286], [1.573, 2.724, -0.286], [0.0, 9.08, 0.286], [-3.145, 9.08, 0.286], [1.573, 6.356, 0.286], [-1.573, 6.356, 0.286], [3.145, 3.632, 0.286], [0.0, 3.632, 0.286], [0.0, 9.08, 2.252], [-3.145, 9.08, 2.252], [1.573, 6.356, 2.252], [-1.573, 6.356, 2.252], [3.145, 3.632, 2.252], [0.0, 3.632, 2.252], [1.573, 8.172, 2.919], [-1.573, 8.172, 2.919], [3.145, 5.448, 2.919], [0.0, 5.448, 2.919], [0.0, 0.0, 2.919], [1.573, 2.724, 2.919], [1.572, 8.172, 4.803], [-1.578, 8.178, 4.81], [3.15, 5.446, 4.812], [0.006, 5.446, 4.806], [0.002, 0.004, 4.807], [1.574, 2.721, 4.811], [-0.002, 9.086, 5.388], [-3.153, 9.08, 5.416], [1.577, 6.358, 5.382], [-1.573, 6.359, 5.367], [3.147, 3.624, 5.398], [0.005, 3.628, 5.388], [-1.567, 6.359, 7.307], [-0.0, 9.096, 7.336], [3.141, 3.62, 7.358], [0.011, 3.626, 7.349], [1.581, 6.352, 7.339], [1.558, 0.916, 7.386], [-0.01, 5.455, 7.972], [3.157, 5.432, 8.0], [-3.144, 5.466, 7.992], [-1.561, 8.168, 7.997], [1.578, 2.731, 8.067], [4.698, 2.716, 8.098], [-1.601, 8.181, 9.857], [1.589, 8.123, 9.858], [0.046, 5.421, 9.856], [-1.558, 2.794, 9.888], [1.522, 2.718, 9.982], [0.028, 0.022, 9.997], [1.57, 6.356, 10.33], [-3.111, 9.074, 10.424], [-0.015, 3.661, 10.433], [-1.575, 6.363, 10.441], [0.013, 9.009, 10.525], [3.127, 3.68, 10.628], [-1.488, 6.236, 11.864], [0.035, 8.824, 11.961], [2.838, 4.033, 12.0], [1.841, 5.89, 12.397], [-0.478, 4.489, 12.468], [-2.451, 8.742, 12.509], [4.284, 2.497, 12.891], [0.715, 1.496, 13.252], [-3.031, 6.105, 13.31], [-0.451, 7.187, 13.453], [1.764, 3.167, 13.648], [-0.938, 2.278, 14.027], [1.244, 5.46, 15.033], [-1.426, 4.772, 15.048], [-3.687, 8.756, 15.163], [-1.007, 9.431, 15.167], [-1.79, 3.044, 16.27], [-4.14, 7.085, 16.529], [2.103, 1.822, 16.506], [-0.301, 5.894, 16.447], [3.204, 3.674, 16.49], [0.846, 7.76, 16.43], [0.414, 3.085, 16.44], [-1.956, 7.151, 16.481], [0.975, 0.532, 17.948], [-1.388, 4.592, 17.861], [1.314, 5.422, 17.852], [-1.067, 9.505, 17.967], [1.792, 2.984, 18.986], [-0.542, 7.006, 18.983], [-0.906, 2.211, 19.011], [-3.255, 6.258, 18.974], [3.885, 2.922, 19.474], [1.569, 6.964, 19.404], [0.091, 4.083, 19.388], [-2.242, 8.083, 19.468], [-1.578, 4.216, 20.762], [0.766, 0.069, 20.789], [0.862, 5.436, 20.76], [-1.559, 9.538, 20.79]]}, "structure_relaxed_in_r2scan": {"lattice_angstrom": [[4.718, 2.724, 0.0], [-4.718, 8.172, 0.0], [-0.874, 0.001, 36.797]], "species": ["Pd", "Pd", "Pd", "Pd", "B", "B", "B", "B", "Pd", "Pd", "Pd", "Pd", "Pd", "Pd", "Pd", "Pd", "Al", "Al", "Al", "Al", "Al", "Al", "N", "N", "N", "N", "N", "N", "Ga", "Ga", "Ga", "Ga", "Ga", "Ga", "N", "N", "N", "N", "N", "N", "Al", "Al", "Al", "Al", "Al", "Al", "N", "N", "N", "N", "N", "N", "Ga", "Ga", "Ga", "Ga", "Ga", "Ga", "N", "N", "N", "N", "N", "N", "Al", "Al", "Al", "Al", "Al", "Al", "N", "N", "N", "N", "N", "N", "Ga", "Ga", "Ga", "Ga", "Ga", "Ga", "N", "N", "N", "N", "N", "N", "Al", "Al", "Al", "Al", "Al", "Al", "N", "N", "N", "N", "N", "N", "Ga", "Ga", "Ga", "Ga", "Ga", "Ga", "N", "N", "N", "N", "N", "N", "Al", "Al", "Al", "Al", "Al", "Al", "N", "N", "N", "N", "N", "N", "B", "B", "B", "Pd", "Pd", "Pd", "Pd", "B", "Pd", "Pd", "Pd", "Pd", "Pd", "Pd", "Pd", "Pd", "B", "B", "B", "B", "Pd", "Pd", "Pd", "Pd", "Pd", "Pd", "Pd", "Pd", "Pd", "Pd", "Pd", "Pd", "B", "B", "B", "B", "Pd", "Pd", "Pd", "Pd"], "cartesian_positions_angstrom": [[1.641, 2.804, -15.245], [1.687, 8.18, -15.23], [4.073, 4.055, -15.218], [-0.728, 6.935, -15.233], [-0.074, 8.651, -14.213], [1.172, 1.041, -14.216], [-1.243, 5.201, -14.229], [2.309, 4.475, -14.228], [-1.831, 3.469, -13.2], [0.524, 4.838, -13.191], [-4.132, 7.57, -13.08], [-1.793, 8.965, -13.087], [0.564, 7.491, -12.646], [0.491, 2.181, -12.652], [2.901, 3.518, -12.501], [-1.786, 6.186, -12.501], [-0.011, 5.449, -10.591], [3.14, 5.44, -10.592], [-4.674, 8.191, -10.543], [-1.534, 8.203, -10.545], [1.567, 2.708, -10.439], [-3.165, 5.453, -10.44], [-0.02, 3.639, -9.928], [1.569, 6.336, -9.929], [0.003, 9.114, -9.877], [3.165, 3.625, -9.905], [-3.115, 9.068, -9.878], [-1.571, 6.379, -9.906], [1.568, 6.343, -7.958], [-0.015, 3.635, -7.958], [-0.006, 9.091, -7.926], [-3.14, 9.07, -7.927], [3.152, 3.63, -7.932], [-1.572, 6.364, -7.933], [1.566, 2.728, -7.286], [1.572, 8.165, -7.286], [-1.578, 2.722, -7.28], [-0.004, 5.446, -7.28], [-1.569, 8.171, -7.258], [0.001, 0.005, -7.258], [1.572, 8.169, -5.387], [-1.572, 8.171, -5.371], [3.143, 5.448, -5.384], [-0.002, 5.446, -5.384], [-0.001, 0.002, -5.371], [1.569, 2.726, -5.387], [0.002, 9.079, -4.804], [-3.145, 9.083, -4.804], [1.57, 6.355, -4.809], [-1.574, 6.353, -4.807], [3.142, 3.633, -4.807], [-0.003, 3.632, -4.809], [0.0, 9.08, -2.846], [-3.145, 9.08, -2.846], [1.573, 6.356, -2.846], [-1.573, 6.356, -2.846], [3.145, 3.632, -2.846], [0.0, 3.632, -2.846], [1.573, 8.172, -2.178], [-1.573, 8.172, -2.178], [3.145, 5.448, -2.178], [0.0, 5.448, -2.178], [0.0, 0.0, -2.178], [1.573, 2.724, -2.178], [1.573, 8.172, -0.286], [-1.573, 8.172, -0.286], [3.145, 5.448, -0.286], [0.0, 5.448, -0.286], [0.0, 0.0, -0.286], [1.573, 2.724, -0.286], [0.0, 9.08, 0.286], [-3.145, 9.08, 0.286], [1.573, 6.356, 0.286], [-1.573, 6.356, 0.286], [3.145, 3.632, 0.286], [0.0, 3.632, 0.286], [0.0, 9.08, 2.252], [-3.145, 9.08, 2.252], [1.573, 6.356, 2.252], [-1.573, 6.356, 2.252], [3.145, 3.632, 2.252], [0.0, 3.632, 2.252], [1.573, 8.172, 2.919], [-1.573, 8.172, 2.919], [3.145, 5.448, 2.919], [0.0, 5.448, 2.919], [0.0, 0.0, 2.919], [1.573, 2.724, 2.919], [1.568, 8.171, 4.811], [-1.582, 8.177, 4.818], [3.145, 5.446, 4.82], [0.0, 5.446, 4.815], [-0.003, 0.002, 4.815], [1.569, 2.719, 4.82], [-0.005, 9.085, 5.384], [-3.156, 9.078, 5.411], [1.572, 6.358, 5.38], [-1.578, 6.358, 5.364], [3.143, 3.624, 5.39], [0.001, 3.629, 5.382], [-1.578, 6.357, 7.316], [-0.007, 9.092, 7.343], [3.134, 3.617, 7.359], [0.002, 3.626, 7.353], [1.57, 6.353, 7.35], [1.55, 0.911, 7.398], [-0.02, 5.455, 7.966], [3.148, 5.431, 7.982], [-3.151, 5.465, 7.991], [-1.566, 8.164, 7.988], [1.569, 2.731, 8.044], [4.689, 2.711, 8.082], [-1.615, 8.182, 9.862], [1.573, 8.117, 9.874], [0.033, 5.422, 9.864], [-1.573, 2.789, 9.883], [1.503, 2.713, 9.974], [0.022, 0.016, 10.0], [1.561, 6.348, 10.321], [-3.121, 9.073, 10.396], [-0.034, 3.66, 10.412], [-1.594, 6.36, 10.444], [0.004, 9.007, 10.525], [3.106, 3.678, 10.581], [-1.539, 6.265, 11.88], [-0.034, 8.853, 11.974], [2.857, 3.968, 11.984], [1.867, 5.841, 12.407], [-0.511, 4.516, 12.471], [-2.394, 8.729, 12.556], [4.284, 2.546, 12.892], [0.744, 1.52, 13.233], [-3.059, 6.14, 13.322], [-0.414, 7.156, 13.427], [1.766, 3.19, 13.642], [-0.917, 2.287, 14.033], [1.25, 5.454, 15.028], [-1.432, 4.77, 15.039], [-3.678, 8.762, 15.149], [-0.993, 9.404, 15.125], [-1.759, 3.037, 16.235], [-4.124, 7.086, 16.465], [2.123, 1.82, 16.484], [-0.283, 5.919, 16.407], [3.233, 3.666, 16.477], [0.868, 7.765, 16.437], [0.448, 3.084, 16.41], [-1.938, 7.152, 16.456], [1.008, 0.524, 17.924], [-1.365, 4.582, 17.832], [1.32, 5.419, 17.829], [-1.035, 9.51, 17.933], [1.798, 2.983, 18.961], [-0.543, 7.004, 18.977], [-0.899, 2.202, 19.009], [-3.24, 6.242, 18.978], [3.912, 2.921, 19.417], [1.602, 6.959, 19.349], [0.118, 4.084, 19.361], [-2.22, 8.09, 19.435], [-1.558, 4.241, 20.726], [0.79, 0.098, 20.745], [0.892, 5.447, 20.725], [-1.524, 9.55, 20.749]]}}, {"contact_face": "(310)", "contact_strains_percent": [2.1, -6.5], "area_angstrom2": 51.4, "formula": "Al30B15Ga24N54Pd40", "electron_barrier_eV": 2.36, "hole_barrier_eV": 1.82, "interface_energy_J_per_m2": 1.78, "rough_electron_barrier_at_the_opposite_face_eV": 1.61, "k_mesh": [6, 4, 1], "largest_force_eV_per_angstrom": 0.117, "relaxation_settled": true, "thickest_mixed_layer_angstrom": 0.0, "contact_atoms": 55, "contact_atoms_over_3.6_angstrom_from_the_semiconductors": 36, "structure_from_the_learned_potential": {"lattice_angstrom": [[4.718, 2.724, 0.0], [-4.718, 8.172, 0.0], [-1.05, 1.545, 37.017]], "species": ["Pd", "Pd", "Pd", "B", "B", "Pd", "Pd", "B", "Pd", "Pd", "Pd", "Pd", "Pd", "Pd", "Al", "Al", "Al", "Al", "Al", "Al", "N", "N", "N", "N", "N", "N", "Ga", "Ga", "Ga", "Ga", "Ga", "Ga", "N", "N", "N", "N", "N", "N", "Al", "Al", "Al", "Al", "Al", "Al", "N", "N", "N", "N", "N", "N", "Ga", "Ga", "Ga", "Ga", "Ga", "Ga", "N", "N", "N", "N", "N", "N", "Al", "Al", "Al", "Al", "Al", "Al", "N", "N", "N", "N", "N", "N", "Ga", "Ga", "Ga", "Ga", "Ga", "Ga", "N", "N", "N", "N", "N", "N", "Al", "Al", "Al", "Al", "Al", "Al", "N", "N", "N", "N", "N", "N", "Ga", "Ga", "Ga", "Ga", "Ga", "Ga", "N", "N", "N", "N", "N", "N", "Al", "Al", "Al", "Al", "Al", "Al", "N", "N", "N", "N", "N", "N", "B", "B", "B", "Pd", "Pd", "Pd", "Pd", "Pd", "Pd", "Pd", "Pd", "B", "Pd", "Pd", "Pd", "Pd", "B", "B", "Pd", "Pd", "Pd", "B", "Pd", "Pd", "Pd", "Pd", "B", "Pd", "Pd", "Pd", "B", "B", "Pd", "Pd", "Pd", "B", "Pd", "Pd", "Pd", "Pd", "B"], "cartesian_positions_angstrom": [[1.843, 1.441, -15.141], [2.584, 4.603, -14.984], [-0.28, 10.54, -14.732], [-1.024, 5.521, -14.373], [-0.076, 1.878, -14.385], [-0.96, 7.738, -14.233], [-2.986, 6.002, -13.666], [2.854, 2.041, -13.362], [0.643, 5.798, -13.084], [-1.488, 3.946, -12.902], [1.145, 3.109, -12.904], [-3.021, 8.539, -12.551], [3.754, 3.98, -12.547], [-0.392, 9.38, -12.176], [-0.004, 5.392, -10.623], [-3.113, 5.412, -10.643], [-1.559, 2.748, -10.522], [1.571, 2.717, -10.461], [-1.607, 8.154, -10.409], [0.036, 0.049, -10.341], [1.554, 6.345, -9.996], [-1.568, 6.324, -10.0], [0.007, 3.631, -9.893], [3.138, 3.645, -9.893], [0.047, 9.048, -9.908], [1.591, 0.936, -9.799], [1.563, 6.353, -7.983], [-1.568, 6.331, -7.974], [-0.003, 3.64, -7.925], [3.135, 3.647, -7.891], [1.582, 0.92, -7.84], [0.014, 9.065, -7.892], [4.71, 2.717, -7.276], [-1.561, 8.145, -7.291], [-3.13, 5.436, -7.303], [0.002, 5.457, -7.3], [-1.584, 2.74, -7.29], [1.568, 2.74, -7.255], [1.582, 8.164, -5.384], [-1.565, 8.158, -5.374], [3.142, 5.457, -5.379], [0.002, 5.452, -5.387], [-0.002, -0.004, -5.364], [1.571, 2.733, -5.357], [0.004, 9.073, -4.824], [-3.141, 9.076, -4.824], [1.57, 6.356, -4.818], [-1.572, 6.349, -4.819], [3.148, 3.637, -4.816], [-0.004, 3.637, -4.817], [0.0, 9.08, -2.846], [-3.145, 9.08, -2.846], [1.573, 6.356, -2.846], [-1.573, 6.356, -2.846], [3.145, 3.632, -2.846], [0.0, 3.632, -2.846], [1.573, 8.172, -2.178], [-1.573, 8.172, -2.178], [3.145, 5.448, -2.178], [0.0, 5.448, -2.178], [0.0, 0.0, -2.178], [1.573, 2.724, -2.178], [1.573, 8.172, -0.286], [-1.573, 8.172, -0.286], [3.145, 5.448, -0.286], [0.0, 5.448, -0.286], [0.0, 0.0, -0.286], [1.573, 2.724, -0.286], [0.0, 9.08, 0.286], [-3.145, 9.08, 0.286], [1.573, 6.356, 0.286], [-1.573, 6.356, 0.286], [3.145, 3.632, 0.286], [0.0, 3.632, 0.286], [0.0, 9.08, 2.252], [-3.145, 9.08, 2.252], [1.573, 6.356, 2.252], [-1.573, 6.356, 2.252], [3.145, 3.632, 2.252], [0.0, 3.632, 2.252], [1.573, 8.172, 2.919], [-1.573, 8.172, 2.919], [3.145, 5.448, 2.919], [0.0, 5.448, 2.919], [0.0, 0.0, 2.919], [1.573, 2.724, 2.919], [1.57, 8.173, 4.806], [-1.57, 8.176, 4.807], [3.148, 5.449, 4.809], [0.001, 5.448, 4.812], [0.003, -0.003, 4.811], [1.574, 2.724, 4.814], [0.001, 9.076, 5.406], [-3.142, 9.074, 5.388], [1.573, 6.361, 5.388], [-1.579, 6.36, 5.382], [3.15, 3.631, 5.381], [-0.002, 3.633, 5.39], [-1.585, 6.37, 7.326], [1.581, 6.365, 7.344], [-3.144, 9.072, 7.346], [3.152, 3.626, 7.34], [-0.012, 3.625, 7.353], [0.011, 9.082, 7.372], [-0.016, 5.475, 7.98], [1.576, 2.715, 7.976], [3.126, 5.436, 8.022], [-4.712, 8.175, 8.028], [-3.123, 5.45, 8.062], [-1.568, 8.166, 8.049], [-0.037, 5.406, 9.835], [1.576, 2.777, 9.86], [3.171, 5.383, 9.932], [4.674, 2.7, 9.937], [-3.178, 5.489, 9.955], [-1.502, 8.22, 9.932], [-0.02, 3.628, 10.286], [3.133, 3.592, 10.466], [-3.141, 9.09, 10.44], [1.533, 6.358, 10.456], [0.03, 9.099, 10.498], [-1.553, 6.371, 10.592], [1.342, 6.008, 11.817], [1.715, 1.092, 11.834], [-1.449, 6.475, 12.016], [0.327, 4.164, 12.294], [2.712, 2.806, 12.623], [0.314, 9.428, 12.778], [2.774, 5.504, 13.122], [-2.027, 8.095, 13.249], [0.329, 1.407, 13.304], [0.315, 6.67, 13.52], [-2.022, 5.366, 13.759], [0.74, 8.558, 14.58], [0.259, 3.892, 14.84], [2.156, 1.703, 15.271], [3.123, 4.303, 15.417], [0.255, 10.444, 15.456], [0.259, 2.175, 16.049], [-0.822, 5.535, 15.728], [-0.766, 7.751, 15.865], [-2.768, 5.797, 16.387], [1.135, 5.863, 16.538], [-1.256, 10.098, 16.911], [-0.958, 3.808, 17.239], [1.649, 3.066, 17.555], [-0.466, 1.132, 17.824], [-2.578, 8.481, 17.827], [2.374, 5.143, 18.121], [0.033, 9.262, 18.355], [-0.881, 6.342, 18.481], [1.745, 7.264, 18.986], [-2.775, 6.872, 19.243], [0.783, 2.425, 19.495], [0.96, 4.617, 19.622], [-1.183, 2.751, 19.968], [2.841, 2.354, 19.954], [0.316, 6.596, 20.34], [0.739, 0.487, 20.343], [-1.382, 7.803, 20.68], [1.091, 8.795, 21.123], [-1.059, 5.27, 21.593], [-0.542, 10.102, 21.585]]}, "structure_relaxed_in_r2scan": {"lattice_angstrom": [[4.718, 2.724, 0.0], [-4.718, 8.172, 0.0], [-1.111, 1.573, 36.998]], "species": ["Pd", "Pd", "Pd", "B", "B", "Pd", "Pd", "B", "Pd", "Pd", "Pd", "Pd", "Pd", "Pd", "Al", "Al", "Al", "Al", "Al", "Al", "N", "N", "N", "N", "N", "N", "Ga", "Ga", "Ga", "Ga", "Ga", "Ga", "N", "N", "N", "N", "N", "N", "Al", "Al", "Al", "Al", "Al", "Al", "N", "N", "N", "N", "N", "N", "Ga", "Ga", "Ga", "Ga", "Ga", "Ga", "N", "N", "N", "N", "N", "N", "Al", "Al", "Al", "Al", "Al", "Al", "N", "N", "N", "N", "N", "N", "Ga", "Ga", "Ga", "Ga", "Ga", "Ga", "N", "N", "N", "N", "N", "N", "Al", "Al", "Al", "Al", "Al", "Al", "N", "N", "N", "N", "N", "N", "Ga", "Ga", "Ga", "Ga", "Ga", "Ga", "N", "N", "N", "N", "N", "N", "Al", "Al", "Al", "Al", "Al", "Al", "N", "N", "N", "N", "N", "N", "B", "B", "B", "Pd", "Pd", "Pd", "Pd", "Pd", "Pd", "Pd", "Pd", "B", "Pd", "Pd", "Pd", "Pd", "B", "B", "Pd", "Pd", "Pd", "B", "Pd", "Pd", "Pd", "Pd", "B", "Pd", "Pd", "Pd", "B", "B", "Pd", "Pd", "Pd", "B", "Pd", "Pd", "Pd", "Pd", "B"], "cartesian_positions_angstrom": [[1.858, 1.401, -15.14], [2.551, 4.524, -14.988], [-0.274, 10.503, -14.728], [-1.046, 5.444, -14.383], [-0.099, 1.831, -14.41], [-0.927, 7.692, -14.23], [-2.964, 5.982, -13.677], [2.851, 2.003, -13.346], [0.578, 5.718, -13.071], [-1.548, 3.824, -13.011], [1.123, 3.047, -12.946], [-3.019, 8.485, -12.588], [3.747, 3.912, -12.568], [-0.372, 9.33, -12.185], [0.005, 5.42, -10.626], [-3.118, 5.432, -10.633], [-1.554, 2.773, -10.576], [1.561, 2.735, -10.5], [-1.629, 8.159, -10.434], [0.038, 0.062, -10.375], [1.563, 6.364, -9.973], [-1.567, 6.333, -9.969], [0.002, 3.653, -9.891], [3.135, 3.662, -9.898], [0.031, 9.064, -9.892], [1.585, 0.955, -9.788], [1.568, 6.362, -7.995], [-1.566, 6.34, -7.982], [-0.002, 3.65, -7.947], [3.135, 3.657, -7.925], [1.58, 0.932, -7.858], [0.012, 9.073, -7.915], [4.707, 2.725, -7.269], [-1.562, 8.156, -7.276], [-3.132, 5.445, -7.287], [0.005, 5.466, -7.286], [-1.579, 2.746, -7.28], [1.569, 2.753, -7.247], [1.58, 8.171, -5.388], [-1.567, 8.165, -5.378], [3.142, 5.46, -5.385], [0.002, 5.457, -5.391], [-0.005, 0.002, -5.372], [1.571, 2.739, -5.364], [0.004, 9.08, -4.81], [-3.143, 9.083, -4.812], [1.571, 6.36, -4.806], [-1.572, 6.355, -4.806], [3.148, 3.642, -4.803], [-0.004, 3.642, -4.805], [0.0, 9.08, -2.846], [-3.145, 9.08, -2.846], [1.573, 6.356, -2.846], [-1.573, 6.356, -2.846], [3.145, 3.632, -2.846], [0.0, 3.632, -2.846], [1.573, 8.172, -2.178], [-1.573, 8.172, -2.178], [3.145, 5.448, -2.178], [0.0, 5.448, -2.178], [0.0, 0.0, -2.178], [1.573, 2.724, -2.178], [1.573, 8.172, -0.286], [-1.573, 8.172, -0.286], [3.145, 5.448, -0.286], [0.0, 5.448, -0.286], [0.0, 0.0, -0.286], [1.573, 2.724, -0.286], [0.0, 9.08, 0.286], [-3.145, 9.08, 0.286], [1.573, 6.356, 0.286], [-1.573, 6.356, 0.286], [3.145, 3.632, 0.286], [0.0, 3.632, 0.286], [0.0, 9.08, 2.252], [-3.145, 9.08, 2.252], [1.573, 6.356, 2.252], [-1.573, 6.356, 2.252], [3.145, 3.632, 2.252], [0.0, 3.632, 2.252], [1.573, 8.172, 2.919], [-1.573, 8.172, 2.919], [3.145, 5.448, 2.919], [0.0, 5.448, 2.919], [0.0, 0.0, 2.919], [1.573, 2.724, 2.919], [1.57, 8.174, 4.813], [-1.569, 8.176, 4.814], [3.149, 5.448, 4.817], [0.002, 5.448, 4.819], [0.004, -0.003, 4.821], [1.576, 2.724, 4.822], [0.003, 9.075, 5.403], [-3.138, 9.074, 5.383], [1.575, 6.363, 5.381], [-1.577, 6.361, 5.378], [3.152, 3.632, 5.376], [0.0, 3.634, 5.381], [-1.581, 6.373, 7.332], [1.586, 6.368, 7.345], [-3.137, 9.07, 7.352], [3.157, 3.627, 7.349], [-0.007, 3.624, 7.356], [0.014, 9.081, 7.384], [-0.008, 5.476, 7.962], [1.579, 2.712, 7.962], [3.131, 5.441, 7.999], [-4.704, 8.174, 8.015], [-3.116, 5.451, 8.052], [-1.563, 8.164, 8.049], [-0.029, 5.399, 9.824], [1.581, 2.784, 9.861], [3.183, 5.385, 9.923], [4.671, 2.706, 9.94], [-3.172, 5.491, 9.958], [-1.497, 8.217, 9.95], [-0.01, 3.632, 10.27], [3.133, 3.602, 10.425], [-3.136, 9.092, 10.435], [1.539, 6.355, 10.436], [0.034, 9.106, 10.477], [-1.539, 6.362, 10.59], [1.348, 6.002, 11.801], [1.69, 1.09, 11.838], [-1.405, 6.394, 12.03], [0.315, 4.201, 12.315], [2.671, 2.746, 12.678], [0.321, 9.406, 12.79], [2.79, 5.482, 13.068], [-2.038, 8.065, 13.226], [0.314, 1.351, 13.303], [0.322, 6.678, 13.504], [-2.008, 5.341, 13.774], [0.779, 8.596, 14.592], [0.282, 3.884, 14.873], [2.188, 1.698, 15.252], [3.105, 4.35, 15.409], [0.243, 10.491, 15.502], [0.268, 2.118, 16.011], [-0.792, 5.561, 15.738], [-0.712, 7.798, 15.863], [-2.732, 5.881, 16.391], [1.154, 5.908, 16.503], [-1.256, 10.036, 16.921], [-0.944, 3.85, 17.25], [1.642, 3.033, 17.509], [-0.497, 1.158, 17.832], [-2.62, 8.464, 17.819], [2.368, 5.144, 18.082], [-0.005, 9.244, 18.401], [-0.859, 6.365, 18.467], [1.746, 7.28, 18.965], [-2.775, 6.848, 19.215], [0.753, 2.406, 19.455], [0.951, 4.6, 19.572], [-1.215, 2.756, 19.954], [2.811, 2.371, 19.928], [0.302, 6.591, 20.311], [0.709, 0.496, 20.352], [-1.429, 7.775, 20.68], [1.043, 8.787, 21.098], [-1.113, 5.21, 21.501], [-0.591, 10.11, 21.556]]}}, {"contact_face": "(310)", "contact_strains_percent": [2.1, -6.5], "area_angstrom2": 51.4, "formula": "Al30B15Ga24N54Pd39", "electron_barrier_eV": 2.73, "hole_barrier_eV": 1.45, "interface_energy_J_per_m2": 1.98, "rough_electron_barrier_at_the_opposite_face_eV": 1.53, "k_mesh": [6, 4, 1], "largest_force_eV_per_angstrom": 0.08, "relaxation_settled": true, "thickest_mixed_layer_angstrom": 0.0, "contact_atoms": 54, "contact_atoms_over_3.6_angstrom_from_the_semiconductors": 37, "structure_from_the_learned_potential": {"lattice_angstrom": [[4.718, 2.724, 0.0], [-4.718, 8.172, 0.0], [4.129, -2.054, 36.695]], "species": ["Pd", "Pd", "Pd", "B", "B", "Pd", "Pd", "B", "Pd", "Pd", "Pd", "Pd", "Pd", "Pd", "Al", "Al", "Al", "Al", "Al", "N", "N", "N", "N", "N", "N", "Al", "Ga", "Ga", "Ga", "Ga", "Ga", "Ga", "N", "N", "N", "N", "N", "N", "Al", "Al", "Al", "Al", "Al", "Al", "N", "N", "N", "N", "N", "N", "Ga", "Ga", "Ga", "Ga", "Ga", "Ga", "N", "N", "N", "N", "N", "N", "Al", "Al", "Al", "Al", "Al", "Al", "N", "N", "N", "N", "N", "N", "Ga", "Ga", "Ga", "Ga", "Ga", "Ga", "N", "N", "N", "N", "N", "N", "Al", "Al", "Al", "Al", "Al", "Al", "N", "N", "N", "N", "N", "N", "Ga", "Ga", "Ga", "Ga", "Ga", "Ga", "N", "N", "N", "N", "N", "N", "Al", "Al", "Al", "Al", "Al", "Al", "N", "N", "N", "N", "N", "N", "B", "B", "Pd", "Pd", "Pd", "Pd", "Pd", "B", "Pd", "Pd", "Pd", "B", "Pd", "Pd", "Pd", "B", "B", "Pd", "Pd", "Pd", "B", "Pd", "Pd", "Pd", "Pd", "B", "Pd", "Pd", "Pd", "B", "B", "Pd", "Pd", "Pd", "B", "Pd", "Pd", "Pd", "Pd", "B"], "cartesian_positions_angstrom": [[-1.776, 5.922, -15.161], [2.222, 5.586, -15.02], [0.35, 7.796, -14.729], [1.058, 1.993, -14.356], [0.164, 5.571, -14.407], [-3.741, 7.874, -14.239], [-1.692, 9.6, -13.808], [-2.804, 5.456, -13.313], [1.608, 3.552, -12.984], [-0.486, 1.618, -12.902], [-1.037, 4.375, -12.818], [-1.587, 7.086, -12.675], [1.098, 6.222, -12.583], [0.369, 9.043, -12.169], [1.539, 2.745, -10.584], [3.15, 5.446, -10.628], [0.006, 0.06, -10.536], [-0.038, 5.408, -10.484], [-1.573, 8.153, -10.436], [3.131, 3.636, -9.982], [1.582, 0.933, -9.969], [-0.018, 3.609, -9.908], [1.575, 6.327, -9.923], [-0.008, 9.106, -9.879], [-1.554, 6.345, -9.821], [1.624, 8.152, -10.329], [3.138, 3.637, -7.974], [1.57, 0.924, -7.954], [-0.006, 3.617, -7.939], [1.577, 6.327, -7.909], [-1.556, 6.352, -7.856], [-0.001, 9.095, -7.871], [1.569, 8.157, -7.28], [1.58, 2.726, -7.3], [-0.001, 0.021, -7.3], [-1.584, 8.184, -7.281], [-1.57, 2.711, -7.284], [0.009, 5.428, -7.265], [1.572, 8.165, -5.367], [-1.578, 8.178, -5.368], [3.15, 5.442, -5.376], [0.006, 5.439, -5.363], [-0.0, 0.01, -5.381], [1.577, 2.725, -5.386], [-0.0, 9.084, -4.826], [-3.148, 9.082, -4.819], [1.576, 6.352, -4.815], [-1.573, 6.355, -4.822], [3.145, 3.629, -4.818], [0.002, 3.624, -4.816], [0.0, 9.08, -2.846], [-3.145, 9.08, -2.846], [1.573, 6.356, -2.846], [-1.573, 6.356, -2.846], [3.145, 3.632, -2.846], [0.0, 3.632, -2.846], [1.573, 8.172, -2.178], [-1.573, 8.172, -2.178], [3.145, 5.448, -2.178], [0.0, 5.448, -2.178], [0.0, 0.0, -2.178], [1.573, 2.724, -2.178], [1.573, 8.172, -0.286], [-1.573, 8.172, -0.286], [3.145, 5.448, -0.286], [0.0, 5.448, -0.286], [0.0, 0.0, -0.286], [1.573, 2.724, -0.286], [0.0, 9.08, 0.286], [-3.145, 9.08, 0.286], [1.573, 6.356, 0.286], [-1.573, 6.356, 0.286], [3.145, 3.632, 0.286], [0.0, 3.632, 0.286], [0.0, 9.08, 2.252], [-3.145, 9.08, 2.252], [1.573, 6.356, 2.252], [-1.573, 6.356, 2.252], [3.145, 3.632, 2.252], [0.0, 3.632, 2.252], [1.573, 8.172, 2.919], [-1.573, 8.172, 2.919], [3.145, 5.448, 2.919], [0.0, 5.448, 2.919], [0.0, 0.0, 2.919], [1.573, 2.724, 2.919], [1.573, 8.172, 4.809], [-1.577, 8.172, 4.809], [3.149, 5.448, 4.813], [-0.001, 5.45, 4.816], [0.003, 0.002, 4.819], [1.578, 2.724, 4.817], [-0.003, 9.071, 5.382], [-3.14, 9.078, 5.394], [1.573, 6.36, 5.385], [-1.579, 6.359, 5.395], [3.149, 3.635, 5.386], [0.002, 3.634, 5.379], [-0.012, 9.062, 7.335], [1.576, 6.36, 7.344], [0.011, 3.632, 7.342], [-1.584, 6.369, 7.36], [3.147, 3.636, 7.358], [-3.137, 9.085, 7.367], [0.006, 10.865, 7.974], [-0.005, 5.456, 7.984], [1.577, 2.73, 7.999], [-1.57, 2.744, 8.004], [1.558, 8.175, 8.04], [-1.567, 8.177, 8.065], [-0.064, 5.42, 9.862], [-0.01, 0.024, 9.852], [-1.516, 2.685, 9.904], [1.633, 2.741, 9.931], [-3.106, 5.463, 9.922], [-1.648, 8.139, 9.984], [3.198, 3.636, 10.397], [1.529, 0.914, 10.402], [0.032, 3.642, 10.413], [1.541, 6.353, 10.43], [-1.575, 6.339, 10.467], [-0.002, 9.071, 10.586], [1.394, 6.147, 11.826], [0.029, 8.998, 11.982], [0.148, 1.462, 12.073], [0.686, 4.197, 12.454], [-1.332, 6.061, 12.677], [-1.753, 3.041, 13.045], [0.921, 7.609, 13.313], [1.411, 1.791, 13.535], [-1.587, 8.772, 13.446], [-4.036, 7.599, 13.676], [2.848, 3.219, 14.213], [-2.355, 6.452, 14.36], [0.992, 5.31, 14.91], [0.151, 2.557, 14.973], [-1.73, 4.556, 15.315], [2.89, 4.858, 15.639], [-0.703, 9.611, 15.266], [-0.869, 7.192, 15.644], [-3.578, 6.397, 16.097], [-2.616, 9.247, 16.108], [-0.229, 5.098, 16.655], [4.128, 3.092, 16.684], [1.539, 3.858, 17.139], [-1.023, 2.979, 17.488], [1.089, 6.591, 17.562], [0.8, 1.731, 17.731], [-1.569, 5.825, 18.113], [-0.713, 8.756, 18.152], [-3.328, 7.859, 18.545], [1.187, 8.274, 18.885], [2.412, 4.511, 19.082], [2.193, 2.308, 19.232], [-0.372, 1.415, 19.634], [0.359, 4.519, 19.6], [-1.911, 8.468, 19.985], [-2.283, 3.69, 20.044], [-0.147, 7.315, 20.35], [-2.652, 6.364, 20.714], [-0.517, 9.829, 21.279], [-1.009, 5.03, 21.175]]}, "structure_relaxed_in_r2scan": {"lattice_angstrom": [[4.718, 2.724, 0.0], [-4.718, 8.172, 0.0], [4.15, -2.011, 36.654]], "species": ["Pd", "Pd", "Pd", "B", "B", "Pd", "Pd", "B", "Pd", "Pd", "Pd", "Pd", "Pd", "Pd", "Al", "Al", "Al", "Al", "Al", "N", "N", "N", "N", "N", "N", "Al", "Ga", "Ga", "Ga", "Ga", "Ga", "Ga", "N", "N", "N", "N", "N", "N", "Al", "Al", "Al", "Al", "Al", "Al", "N", "N", "N", "N", "N", "N", "Ga", "Ga", "Ga", "Ga", "Ga", "Ga", "N", "N", "N", "N", "N", "N", "Al", "Al", "Al", "Al", "Al", "Al", "N", "N", "N", "N", "N", "N", "Ga", "Ga", "Ga", "Ga", "Ga", "Ga", "N", "N", "N", "N", "N", "N", "Al", "Al", "Al", "Al", "Al", "Al", "N", "N", "N", "N", "N", "N", "Ga", "Ga", "Ga", "Ga", "Ga", "Ga", "N", "N", "N", "N", "N", "N", "Al", "Al", "Al", "Al", "Al", "Al", "N", "N", "N", "N", "N", "N", "B", "B", "Pd", "Pd", "Pd", "Pd", "Pd", "B", "Pd", "Pd", "Pd", "B", "Pd", "Pd", "Pd", "B", "B", "Pd", "Pd", "Pd", "B", "Pd", "Pd", "Pd", "Pd", "B", "Pd", "Pd", "Pd", "B", "B", "Pd", "Pd", "Pd", "B", "Pd", "Pd", "Pd", "Pd", "B"], "cartesian_positions_angstrom": [[-1.75, 5.933, -15.155], [2.278, 5.606, -15.016], [0.388, 7.772, -14.727], [1.104, 1.936, -14.341], [0.21, 5.546, -14.411], [-3.703, 7.868, -14.24], [-1.639, 9.543, -13.831], [-2.748, 5.403, -13.313], [1.673, 3.529, -13.06], [-0.445, 1.605, -12.887], [-0.982, 4.348, -12.888], [-1.544, 7.063, -12.683], [1.135, 6.2, -12.583], [0.417, 9.024, -12.189], [1.535, 2.76, -10.626], [3.156, 5.453, -10.627], [-0.005, 0.075, -10.561], [-0.05, 5.411, -10.504], [-1.594, 8.146, -10.467], [3.122, 3.641, -9.962], [1.574, 0.943, -9.963], [-0.015, 3.616, -9.894], [1.57, 6.329, -9.903], [-0.03, 9.114, -9.882], [-1.564, 6.343, -9.806], [1.608, 8.156, -10.317], [3.133, 3.638, -7.986], [1.567, 0.931, -7.979], [-0.005, 3.619, -7.951], [1.574, 6.328, -7.922], [-1.559, 6.356, -7.868], [-0.012, 9.102, -7.901], [1.558, 8.163, -7.278], [1.577, 2.728, -7.286], [-0.002, 0.024, -7.294], [-1.588, 8.189, -7.274], [-1.572, 2.714, -7.274], [0.007, 5.432, -7.254], [1.566, 8.168, -5.375], [-1.582, 8.181, -5.376], [3.147, 5.443, -5.381], [0.003, 5.44, -5.367], [-0.003, 0.012, -5.389], [1.574, 2.726, -5.39], [-0.003, 9.086, -4.816], [-3.15, 9.084, -4.81], [1.574, 6.355, -4.807], [-1.576, 6.358, -4.815], [3.144, 3.631, -4.81], [0.0, 3.627, -4.807], [0.0, 9.08, -2.846], [-3.145, 9.08, -2.846], [1.573, 6.356, -2.846], [-1.573, 6.356, -2.846], [3.145, 3.632, -2.846], [0.0, 3.632, -2.846], [1.573, 8.172, -2.178], [-1.573, 8.172, -2.178], [3.145, 5.448, -2.178], [0.0, 5.448, -2.178], [0.0, 0.0, -2.178], [1.573, 2.724, -2.178], [1.573, 8.172, -0.286], [-1.573, 8.172, -0.286], [3.145, 5.448, -0.286], [0.0, 5.448, -0.286], [0.0, 0.0, -0.286], [1.573, 2.724, -0.286], [0.0, 9.08, 0.286], [-3.145, 9.08, 0.286], [1.573, 6.356, 0.286], [-1.573, 6.356, 0.286], [3.145, 3.632, 0.286], [0.0, 3.632, 0.286], [0.0, 9.08, 2.252], [-3.145, 9.08, 2.252], [1.573, 6.356, 2.252], [-1.573, 6.356, 2.252], [3.145, 3.632, 2.252], [0.0, 3.632, 2.252], [1.573, 8.172, 2.919], [-1.573, 8.172, 2.919], [3.145, 5.448, 2.919], [0.0, 5.448, 2.919], [0.0, 0.0, 2.919], [1.573, 2.724, 2.919], [1.572, 8.168, 4.814], [-1.577, 8.167, 4.815], [3.148, 5.445, 4.818], [-0.003, 5.446, 4.822], [0.002, -0.003, 4.825], [1.577, 2.721, 4.822], [-0.003, 9.066, 5.379], [-3.14, 9.074, 5.388], [1.572, 6.358, 5.38], [-1.581, 6.355, 5.393], [3.149, 3.632, 5.38], [0.002, 3.63, 5.374], [-0.01, 9.051, 7.34], [1.574, 6.355, 7.344], [0.01, 3.623, 7.345], [-1.585, 6.362, 7.366], [3.147, 3.629, 7.357], [-3.133, 9.076, 7.368], [0.008, 10.856, 7.965], [-0.004, 5.45, 7.975], [1.58, 2.72, 7.99], [-1.574, 2.736, 7.992], [1.56, 8.165, 8.041], [-1.567, 8.167, 8.063], [-0.063, 5.403, 9.859], [-0.009, 0.018, 9.844], [-1.519, 2.68, 9.9], [1.629, 2.734, 9.926], [-3.107, 5.447, 9.934], [-1.65, 8.128, 9.992], [3.199, 3.632, 10.378], [1.528, 0.909, 10.4], [0.028, 3.629, 10.393], [1.536, 6.334, 10.434], [-1.569, 6.325, 10.468], [0.001, 9.07, 10.581], [1.374, 6.097, 11.833], [0.001, 9.017, 11.985], [0.128, 1.434, 12.106], [0.733, 4.142, 12.431], [-1.265, 6.035, 12.682], [-1.758, 3.054, 13.029], [0.952, 7.637, 13.292], [1.428, 1.776, 13.545], [-1.599, 8.75, 13.412], [-4.061, 7.584, 13.682], [2.842, 3.208, 14.244], [-2.363, 6.439, 14.32], [0.904, 5.332, 14.854], [0.124, 2.522, 14.957], [-1.744, 4.526, 15.32], [2.822, 4.95, 15.54], [-0.715, 9.622, 15.267], [-0.909, 7.19, 15.626], [-3.582, 6.372, 16.091], [-2.648, 9.237, 16.063], [-0.261, 5.169, 16.638], [4.116, 3.063, 16.724], [1.525, 3.9, 17.054], [-1.019, 2.972, 17.461], [1.1, 6.616, 17.547], [0.806, 1.746, 17.693], [-1.546, 5.845, 18.142], [-0.738, 8.743, 18.117], [-3.332, 7.86, 18.537], [1.18, 8.316, 18.846], [2.436, 4.557, 18.998], [2.223, 2.354, 19.162], [-0.337, 1.456, 19.599], [0.387, 4.496, 19.536], [-1.898, 8.485, 19.943], [-2.263, 3.693, 20.025], [-0.125, 7.344, 20.329], [-2.621, 6.369, 20.691], [-0.465, 9.905, 21.155], [-0.944, 5.041, 21.113]]}}], "notes_on_the_results": {"notes": ["the search could add or remove atoms at the chemical potentials given, as if from a reservoir, and the interface energy includes what that gained; had the two crystals been their only source, with pure elements left over or the alloy's proportions shifted, the same cells would give 1.83 J/m², or less if those elements reacted in turn"]}, "run_times": ["structure search with the learned potential PET-MAD, 4 runs (162 to 179 atoms): 518 to 1,633 s each on 16 vCPUs (AMD EPYC, Intel Xeon).", "r²SCAN relaxation in our DFT code, 4 runs (162 to 179 atoms): 401 to 612 s each on 16 vCPUs (AMD EPYC, Intel Xeon).", "r²SCAN single point in our DFT code (179 atoms): 1,345 s on 16 vCPUs (AMD EPYC).", "r²SCAN single point in our DFT code, 3 runs (162 to 164 atoms): 214 to 267 s each on 16 vCPUs (AMD EPYC)."]}